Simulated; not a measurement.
{"formula": "Y2AuIn", "space_group": "Fm-3m", "property": "Bader charges", "method": {"name": "r²SCAN, with Bader's analysis of the density", "program": "our DFT code", "known_error": "In our tests on over 100 crystals, our DFT code's and VASP's mean charges of an element differed by 0.01 e in the median, and by about 0.3 e at most, in perchlorates, where our DFT code's match a calculation with all the electrons."}, "notes": ["A Bader charge is not an oxidation state: in a salt it's usually smaller, and in an alloy it also counts how the atoms share the space.", "Our own script averages the atoms' charges, and gives any maximum of the density on a bond between two like atoms of a non-metal or metalloid to those atoms.", "Electrons between the atoms, as in an electride, count as an atom's unless the density has a maximum there.", "The values leave out spin–orbit coupling."], "caution": "The crystal's structure or ground state is in some doubt; see the notes after the results.", "structure": {"cell": {"a": 7.367}, "sites": [["Y", "8c", 0.25, 0.25, 0.25], ["Au", "4a", 0, 0, 0], ["In", "4b", 0.5, 0.5, 0.5]], "relaxed_in": "r²SCAN", "starting_structure": "a calculated one from the Alexandria database"}, "values": {"mean_charges_e": {"Y": 1.63, "Au": -1.79, "In": -1.48}, "mean_basin_volumes_Å3": {"Y": 16.9, "Au": 33.0, "In": 33.2}}, "ground_state": {"method": "r²SCAN", "program": "our DFT code", "energy_above_hull_meV_per_atom": 70, "magnetic_order": "none"}, "notes_on_the_results": {"notes": ["The remaining notes are on the crystal's structure and ground state.", "Another structure of this formula, one from Alexandria in space group P4/mmm, lies 42 meV per atom below the crystal."]}, "run_times": {"this_property": ["Our DFT code, r²SCAN single point with Bader charges (4 atoms, 13×13×13 k-mesh): 13 s on 4 vCPUs (Intel Xeon)."]}}